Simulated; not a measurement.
{"formula": "Mg6Pd2Cu", "space_group": "P-3m1", "property": "orbital make-up of the electronic states", "method": {"name": "r²SCAN, with Löwdin's projections of the states", "program": "our DFT code", "known_error": "In our tests on 61 crystals, our DFT code and VASP agreed within 0.05 eV on a centre and 1 point on a share nine times in ten, but another choice of orbitals often changes a share by 10 to 60% of itself, and typically moves a centre by 0.1 eV, or by 0.3 for an early metal's d and 0.7 for a metal's p."}, "notes": ["Our DFT code projects the states on free atoms' orbitals, made orthogonal by Löwdin's method, and our own script averages over energy, so counts and shares are approximate.", "A shell's centre is the mean energy of the middle 80% of its filled states, over all its element's atoms, and its marks are the means around their 10% and 90% points. Its count includes its share of the bonds, so a formally empty shell has one too.", "Energies are from the Fermi level, and states are counted down to −12 eV. A shell may have gaps between its marks, so its centre is a mean and needn't be a level. Weight in a distant band can pull a mark far out, and the centre too.", "Densities of states are of both spins, and are converged to about 5%, except beside narrow peaks and in dips. Those at the Fermi level are averaged over about 0.1 eV, so beside a steep edge they take in its tail."], "caution": "Some of these results are doubtful; see the notes after them.", "structure": {"cell": {"a": 4.59, "c": 8.578}, "sites": [["Mg", "2c", 0, 0, 0.2984], ["Mg", "2d", "1/3", "2/3", 0.0894], ["Mg", "2d", "1/3", "2/3", 0.4373], ["Pd", "2d", "1/3", "2/3", 0.7588], ["Cu", "1a", 0, 0, 0]], "relaxed_in": "r²SCAN", "starting_structure": "a calculated one from the Alexandria database"}, "values": {"filled_shells": {"Pd 4d": {"electrons_per_atom": 9.7, "centre_eV": -3.18, "lower_mark_eV": -4.0, "upper_mark_eV": -2.3}, "Cu 3d": {"electrons_per_atom": 9.9, "centre_eV": -3.08, "lower_mark_eV": -3.7, "upper_mark_eV": -2.6}}, "states_at_the_fermi_level_per_eV_per_atom": 0.34, "mean_states_per_eV_per_atom_in_ranges_from_the_fermi_level": {"−1.5 to 0 eV": 0.36, "−0.3 to 0 eV": 0.36, "0 to 0.3 eV": 0.32, "0 to 1.5 eV": 0.27}, "shares_at_the_fermi_level_percent": {"Pd 4d": 8, "Cu 3d": 2, "the rest": 89}, "states_at_the_fermi_level_per_eV_per_atom_of_its_element": {"Pd 4d": 0.13, "Cu 3d": 0.068}}, "ground_state": {"method": "r²SCAN", "program": "our DFT code", "energy_above_hull_meV_per_atom": 51, "magnetic_order": "none"}, "notes_on_the_results": {"notes": ["Within 1.5 eV of the Fermi level the density of states, per eV and atom and averaged over about 0.1 eV, is highest (0.40) at −0.65 eV. Within 1.5 eV of the Fermi level it is lowest (0.23) at +0.70 eV.", "The rest of the states lies in shells that aren't named, such as most elements' outer s, or in no orbital, as between the atoms. At the Fermi level it is so large that the named shells are a poor description. Most metals' empty p shells aren't projected on, so their neighbours' counts and shares take in part of that weight."]}, "run_times": {"this_property": ["Our DFT code, r²SCAN single point with density of states (9 atoms, 324 k-points, 2,312-point k-mesh for the density of states): 16 s on 16 vCPUs (AMD EPYC)."]}}